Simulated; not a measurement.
{"formula": "CsTl2MgF5", "space_group": "Immm", "property": "Bader charges", "method": {"name": "r²SCAN, with Bader's analysis of the density", "program": "our DFT code", "known_error": "In our tests on over 100 crystals, our DFT code's and VASP's mean charges of an element differed by 0.01 e in the median, and by about 0.3 e at most, in perchlorates, where our DFT code's match a calculation with all the electrons."}, "notes": ["A Bader charge is not an oxidation state: in a salt it's usually smaller, and in an alloy it also counts how the atoms share the space.", "Our own script averages the atoms' charges, and gives any maximum of the density on a bond between two like atoms of a non-metal or metalloid to those atoms.", "The values leave out spin–orbit coupling.", "The remaining notes are on the crystal's structure and ground state.", "Without spin–orbit coupling, the gap in r²SCAN of a halide of Tl or Pb is typically about 10% too narrow.", "With spin–orbit coupling a gap in r²SCAN is usually too narrow, so it needn't be nearer the real one than the gap without."], "structure": {"cell": {"a": 3.974, "b": 6.559, "c": 13.038}, "sites": [["Cs", "2a", 0, 0, 0], ["Tl", "4j", 0.5, 0, 0.2901], ["Mg", "2c", 0.5, 0.5, 0], ["F", "2d", 0.5, 0, 0.5], ["F", "8l", 0, 0.2091, 0.3888]], "relaxed_in": "r²SCAN", "starting_structure": "a calculated one from the Alexandria database"}, "values": {"mean_charges_e": {"Cs": 0.91, "Tl": 0.83, "Mg": 1.79, "F": -0.87}, "mean_basin_volumes_Å3": {"Cs": 33.4, "Tl": 29.5, "Mg": 4.4, "F": 14.6}}, "ground_state": {"method": "r²SCAN", "program": "our DFT code", "energy_above_hull_meV_per_atom": 6, "magnetic_order": "none"}, "run_times": {"this_property": ["Our DFT code, r²SCAN single point with Bader charges (9 atoms, 240 k-points): 15 s on 4 vCPUs (Intel Xeon)."]}}